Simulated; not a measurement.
{"film": "amorphous In–Ga–Zn oxide (In:Ga:Zn = 10:1:1)", "defect": "one H in an oxygen vacancy", "series": "Single H atoms in oxygen vacancies in amorphous In–Ga–Zn oxide (In:Ga:Zn = 10:1:1), from site to site", "method": "Plane-wave PAW DFT in our DFT code, at the one k-point (¼, ¼, ¼) and at the film's own fixed lattice. r²SCAN found the structures, with the middle of a smooth cutoff at 330 eV in the searches and then at 540 eV. HSE06, DD-PBE0 and HISS are single points at those structures, at 510 eV. DD-PBE0 has 1/ε∞ = 0.25 of exact exchange, by the film's calculated ε∞, and HISS is a double range-separated hybrid. An even number of electrons was relaxed without spin, and then tested for a lower magnetic state in r²SCAN, but in the hybrids only at saddles with a narrow gap. \"HSE06, relaxed\" is no single point, but has each structure converged again in HSE06. At each charge DFT relaxed starting structures about the site, and for a full shell that stayed there a learned potential proposed more. The lowest form at the site was taken, which needn't be the lowest in the cell. Where hops were searched, it then settled, step by step, into any lower minimum that it reaches with its electrons kept, either over less than 0.2 eV or, if that minimum is no hop away, by a way no higher than its lowest hop. Values are for the settled form unless they say otherwise. Only forms with the H on metal were searched, and a hydroxyl beside trapped electrons may lie lower. Further electrons count as the defect's if a metal within 4.2 Å of the H has a good share of them, so their trap may be a new bond beside it. Some starts at −1 moved metals or an O by 1 to 3 Å to make room for one, and how fast such a form arises is unknown. The learned potential followed up only the first round of those starts, and only where that gave a new or lower form. A formation energy has the Fermi level at the conduction edge, counts O from ½O₂ and H from ½H₂ at rest, and has Kumagai and Oba's correction for a charge's images. A level (q/q′) is the Fermi level at which those charges tie. Levels are counted from the same method's conduction edge in the perfect cell, with its atoms at rest, so a negative one is in the gap and a positive one in the band. That edge is at Γ, from a 2×2×2 mesh. Electrons that spread over more than a quarter of the atoms are the band's, and give no value. Atoms' shares and charges, lengths and harmonic wavenumbers are r²SCAN's. A free energy adds the ideal gas and three modes for each atom that comes or goes, and no other change in the film's vibrations or edges. To see whether the glass itself had relaxed, each full shell's form was undone, with any missing O put back in the best of up to 25 holes. A form one hop away wasn't, and may include such a gain. It's the end of one of the lowest few hops, and others may end lower. In, Ga and Zn count as bonded to O within 2.65, 2.35 and 2.5 Å, and to H within 2.45, 2.2 and 2.25. A bond to O is broken or made if it passes that by 0.15 Å on both sides. Coordinates are in Å from the O, the vacant site, the H or the middle of two H.", "film's_making": "The film is modelled by 7 cubic, periodic and stoichiometric cells of 177 atoms, with no surface and no hydrogen of their own. A learned potential cooled each from a melt, at 30 K/ps from 1,900 to 700 K, at no pressure. Most compositions were cooled more slowly, but those like this one then tend to crystallise. 1 more of this film's cells was dropped for beginning to crystallise. r²SCAN relaxed the cells to zero pressure, though a cube keeps a shear stress of about 1 GPa, and aged them: it put a vacancy (neutral, and +2) or a proton at each O, or a hydride beside each metal atom, relaxed, undid that and relaxed again, and kept any form that was over 0.04 eV lower with no O–O or metal–metal bond. A wider search can still find lower ones. A sputtered or ALD film isn't made so, and its structure may differ.", "known_errors": "At 34 sites r²SCAN's search was repeated with twice the effort and another seed. Of their 60 forms, 49 kept their energy within 0.05 eV. Seven came out lower, by up to 0.4 eV (about 30% of r²SCAN's gap), and four higher, by up to 0.75. Forms in five compositions were relaxed again in cells eight times as large, in r²SCAN at the lower cutoff and with no new search. Some bare vacancies then gave their electrons to the band, and fell by 0.4 to 1.5 eV (30% of r²SCAN's gap or more), so the small cell can hold forms that a film wouldn't. They were all three neutral ones whose filled level lay within 0.3 eV of the conduction edge, three of 13 from there to 0.7, and seven of nine at +1 within 0.6, but none of 13 deeper forms. With electrons kept at the defect, 39 levels moved by 0.05 eV (root mean square; 4% of that gap), and 81 formation energies by 0.06, but 20 others, in which more than five atoms move over 0.5 Å, by 0.18 (15%). At the same structures, 16 r²SCAN levels differed in VASP by 0.04 eV, and 40 formation energies by 0.07 (root mean squares; 3 and 5% of the gap). From each method's conduction edge, 29 levels lay on average 0.57 eV higher in r²SCAN than in the RPA with G₀W₀'s edge, and 0.40 higher in HSE06 (19 and 14% of G₀W₀'s gap). DD-PBE0's and HISS's differed from the RPA's by 2 and 5% of it (root mean squares), though their gaps are 17% wider. Those tests were made before starts that rearrange the film were added at −1. With about twice the starts, that form's energy then stayed within 0.05 eV at 11 of 16 sites, fell at two, by up to 0.7 eV (about half of r²SCAN's gap), and rose at three, by up to 0.5. In cells eight times as large, 20 forms with two electrons trapped beside one H were relaxed again too. Five of the nine whose filled level lay over r²SCAN's conduction edge or within 0.3 eV of it gave them to the band, but none of 11 deeper ones. With their electrons kept, their levels moved by 0.05 eV (root mean square; 3% of r²SCAN's gap). ", "lab_check": "We found no measured thermodynamic level or formation energy of this defect in an amorphous film, so those and their trends with composition are unchecked. In crystalline ZnO, r²SCAN makes H on an O site a shallow donor, as is observed. Five of hydrogen's harmonic wavenumbers in crystalline ZnO and In₂O₃ were 5.3% from measured ones in r²SCAN (root mean square, with the stretches' anharmonicity taken out), which just misses our bar of 5%. This defect's two were 8% low and 5% high. HSE06's gap of amorphous InGaZnO₄ is 21% under measured ones, and DD-PBE0's and HISS's are 8 to 9% over.", "cell": {"atoms": "In60 Ga6 Zn6 O105", "side_Å": 13.24, "film's_density_g/cm³": 6.57}, "site": "cell 3, site 150 (In3Zn), an O that was chosen at random, apart from its cell's others", "that_O_in_the_perfect_film": {"its_metals_(and_how_many_O_each_has)": "In at 2.08 Å (4 O), Zn at 2.09 Å (5 O), In at 2.11 Å (5 O), In at 2.52 Å (6 O)", "Bader_charge_e": -1.27, "electron's_potential_energy_over_the_mean_at_O_eV": -0.1, "atoms_within_3.5_Å_xyz": "O 0.00 0.00 0.00; In 0.39 -1.67 1.17; Zn 0.01 -0.51 -2.02; In -2.03 0.56 -0.09; In 0.81 2.38 0.15; O -1.31 2.36 0.86; O -2.04 -0.95 -1.77; O 2.29 -0.10 -1.75; O 0.28 2.26 -1.86; O 1.31 -0.92 2.84; O 1.54 -2.94 0.08; O 1.75 2.11 1.94; O 0.61 -2.38 -2.40"}, "cell's_gap_eV": {"r²SCAN": 0.88, "HSE06": 1.93, "DD-PBE0": 2.62, "HISS": 2.84, "HSE06, relaxed": 2.02}, "calculated_static_permittivity_in_the_correction": 14.6, "charges": [{"charge": "+1", "starting_structures": "28", "hydrogen_is": "H on metal", "hydrogen": [{"nearest_O_Å": 2.786, "its_metals": "In at 1.84 Å (4 O), In at 1.99 Å (4 O)", "Bader_charge_e": -0.45}], "from_the_chosen_site_Å": 0.44, "film's_change": {"furthest_move": "O by 0.84 Å", "move_over_0.5_Å": "1 O", "bonds_broken": "1 In–O"}, "atoms_within_3.5_Å_xyz": "H 0.00 0.00 0.00; In 0.35 -1.62 0.79; In -1.71 0.89 -0.50; Zn 0.20 -0.30 -2.64; O -1.70 -0.54 -2.14; O -0.97 2.62 0.50; O 1.27 -0.79 2.53; O -2.91 0.00 1.01; O 2.39 0.14 -1.96; O 0.53 2.32 -1.99; In 1.20 2.92 -0.09; O 1.76 -2.69 -0.22; O -1.12 -3.00 -0.72; In 0.86 1.18 2.97; O 2.02 2.15 1.58; O -1.13 -2.45 1.98; O -1.22 0.78 3.15", "H's_wavenumbers_cm⁻¹": [1484, 816, 576], "formation_energy_eV": {"r²SCAN": 2.51, "HSE06": 2.48, "DD-PBE0": 2.79, "HISS": 3.09, "HSE06, relaxed": 2.53}, "of_which_the_images'_correction_in_r²SCAN_eV": 0.08, "a_lower_form_one_hop_away": {"hop": "from H on metal to a hydroxyl", "barrier_in_r²SCAN_eV": 1.08, "formation_energy_eV": {"r²SCAN": 2.03, "HSE06": 1.87, "DD-PBE0": 2.19, "HISS": 2.6, "HSE06, relaxed": 1.94}}, "to_add_for_a_free_energy_eV": {"for its O, against 0.2 bar of O₂": {"100 °C": -0.38}, "for its H, against 0.05 bar of H₂": {"100 °C": 0.29}, "note": "Those two gases can't be in equilibrium together. In H₂, water sets a far lower potential for O, which wasn't calculated."}}, {"charge": "0", "starting_structures": "3, of which 3 gave electrons to the conduction band", "no_form": "r²SCAN found none here, and the hybrids weren't tried."}, {"charge": "−1", "starting_structures": "74, of which 56 gave electrons to the conduction band and 1 trapped their charge elsewhere in the film", "hydrogen_is": "H on metal", "hydrogen": [{"nearest_O_Å": 2.577, "its_metals": "In at 1.90 Å (5 O), In at 2.00 Å (3 O)", "Bader_charge_e": -0.47}], "trapped_electrons": {"of_the_highest_filled_level": "In with 3 O has 14% (and gains 0.62 e), In with 4 O has 14% (and gains 0.52 e)", "closest_of_those_metals": "In–In at 2.92 Å, against 3.53 in the perfect film"}, "from_the_chosen_site_Å": 2.12, "film's_change": {"furthest_move": "O by 0.48 Å"}, "atoms_within_3.5_Å_xyz": "H 0.00 0.00 0.00; In 1.61 0.40 -0.91; In -1.59 -1.20 0.18; O 0.11 -0.02 -2.57; O -1.11 -0.88 2.26; O -0.22 2.35 1.31; O 2.48 0.27 1.02; O -0.57 -2.80 -0.64; In -1.04 2.74 -0.52; O 0.97 2.44 -1.42; In -1.38 1.15 2.54; O 2.29 -1.48 -1.64; In 1.77 1.94 2.08; O 1.61 -2.63 1.45", "H's_wavenumbers_cm⁻¹": [1380, 820, 583], "trapped_electrons'_Kohn–Sham_level_eV": {"r²SCAN": 0.02, "HSE06": -0.52, "DD-PBE0": -1.17, "HISS": -1.05, "HSE06, relaxed": -0.58}, "formation_energy_eV": {"r²SCAN": 4.99, "HSE06": 4.68, "DD-PBE0": 4.39, "HISS": 4.74, "HSE06, relaxed": 4.64}, "of_which_the_images'_correction_in_r²SCAN_eV": 0.06, "to_add_for_a_free_energy_eV": {"for its O, against 0.2 bar of O₂": {"100 °C": -0.38}, "for its H, against 0.05 bar of H₂": {"100 °C": 0.29}, "note": "Those two gases can't be in equilibrium together. In H₂, water sets a far lower potential for O, which wasn't calculated."}}], "level_(+1/−1)_from_the_conduction_edge_eV": {"r²SCAN": 1.24, "HSE06": 1.1, "DD-PBE0": 0.8, "HISS": 0.83, "HSE06, relaxed": 1.06}, "that_level_with_the_lower_forms_one_hop_away_eV": {"r²SCAN": 1.48, "HSE06": 1.4, "DD-PBE0": 1.1, "HISS": 1.07, "HSE06, relaxed": 1.35}, "stable_charge_at_the_conduction_edge,_before_any_hop": {"r²SCAN": "+1", "HSE06": "+1", "DD-PBE0": "+1", "HISS": "+1", "HSE06, relaxed": "+1"}, "those_methods_agree_on_it": true, "notes": ["At charge −1, in r²SCAN, the highest filled level lies over the conduction edge or within 0.3 eV of it, so in a larger cell the band may take its electrons."], "note_on_the_runs": "A run of rough relaxations has up to four, with the time of all and the steps of the longest.", "run_times": ["rough r²SCAN relaxations of a search, in our DFT code, 14 runs (177 atoms): 65 to 487 s each on 8 vCPUs (AMD EPYC, Intel Xeon).", "relaxations with a learned potential, and not DFT, 2 runs (177 atoms): 6 to 8 s each on one shared H100.", "rough r²SCAN relaxations of a search, in our DFT code, 21 runs (177 atoms): 137 to 2,566 s each on 4 vCPUs (AMD EPYC, Intel Xeon).", "r²SCAN relaxation and single point, in our DFT code, 3 runs (177 atoms): 260 to 465 s each on 8 vCPUs (AMD EPYC, Intel Xeon).", "single points in HSE06, DD-PBE0, HISS, with the search for lower states, in our DFT code, 2 runs (177 atoms): 40 to 53 s each on one H200.", "HSE06 relaxation and single point, in our DFT code, 2 runs (177 atoms): 21 s each on one H200.", "r²SCAN force constants by finite differences, in our DFT code, 3 runs (177 atoms): 243 to 350 s each on 8 vCPUs (AMD EPYC).", "single points in HSE06, DD-PBE0, HISS, with the search for lower states, in our DFT code (177 atoms): 63 s on one H100.", "HSE06 relaxation and single point, in our DFT code (177 atoms): 30 s on one H100.", "the molecule O₂ in each method, in our DFT code (2 atoms): 82 s on one H200.", "the molecule H₂ in each method, in our DFT code (2 atoms): 65 s on one H200.", "single points in r²SCAN, HSE06, DD-PBE0, HISS, with the search for lower states, in our DFT code (177 atoms): 129 s on one H200.", "single points in HSE06, with the search for lower states, in our DFT code (177 atoms): 39 s on one H200."]}